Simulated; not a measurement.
{"formula": "GdAt2Cl", "space_group": "C2/m", "property": "refractive index and optical absorption", "method": {"name": "r²SCAN+rVV10 by independent particles, moved to HSE06's gap, without excitons, local fields, phonons or spin–orbit coupling", "program": "dft", "known_error": "We have no test on magnets, and in our tests on 54 other crystals with direct gaps over 1.2 eV, it missed the refractive index measured below the gap by 3% on average."}, "notes": ["In a magnet one shift for all transitions is crude, and those within an ion's own shell, which colour many such crystals, are missing. Local fields would lower the index and the absorption most for light polarised perpendicular to its layers. In our tests on four layered semiconductors, that index less the one within the layers was 0.2 to 0.6 too high, so a large birefringence may be half the real one, and a small one many times too small or of the wrong sign. If p, d or f levels of At form a band edge, spin–orbit coupling mixes them, which can brighten a weak or forbidden transition, though not one that parity forbids. r²SCAN+rVV10 misplaces the f levels of Gd, so the transitions from or to them are unreliable.", "The onsets rest on HSE06's gap, which is too narrow in such halides, and leave out excitons, which lower a real edge and so take back part of that error. In our tests on five, that gap lay from 1.5 eV under the measured edge of absorption to 0.3 above it.", "Coordinates of k are in the reciprocal axes of the conventional cell.", "The remaining notes are on the crystal's structure and ground state.", "Nearly all the compounds of At from which the hull is built are copies of like elements' compounds, so a missing competing phase is likelier than usual.", "Spin–orbit coupling, left out unless a result names it, is strong in At. In our r²SCAN tests it raised four astatides' formation energies by 0.2 eV per At atom, lowered KAtF₄'s by as much, and narrowed the astatides' gaps by up to 0.9 eV.", "The gap in r²SCAN+rVV10 is typically 20 to 30% too narrow, by our tests.", "With spin–orbit coupling a gap in r²SCAN+rVV10 is usually too narrow, so it needn't be nearer the real one than the gap without.", "r²SCAN+rVV10 can choose the wrong magnetic order, or give one to a crystal that really has none."], "caution": "Some of these results are doubtful; see the notes after them.", "structure": {"cell": {"a": 7.669, "b": 12.645, "c": 7.481, "beta": 108.51}, "sites": [["Gd", "4g", 0, 0.1597, 0], ["At", "8j", 0.2509, 0.1664, 0.7406], ["Cl", "4i", 0.1895, 0, 0.209]], "relaxed_in": "r²SCAN+rVV10", "starting_structure": "a guess, made by putting other elements into another crystal's structure, with its cell estimated from like compounds, by learned potentials and a fit to DFT's volumes"}, "values": {"refractive_index_at_long_wavelengths": 2.0, "electronic_permittivity": 4.0, "refractive_index_at_589_nm": 2.07, "refractive_index_at_589_nm_by_polarisation": {"at 48° from c": 2.02, "along b": 2.04, "at 30° from a": 2.15}, "birefringence_at_long_wavelengths": 0.114, "birefringence_at_589_nm": 0.136, "abbe_number": 19, "onset_of_direct_absorption_at_1_per_μm_eV": 3.52, "onset_above_band_gap_eV": 0.32, "onset_of_direct_absorption_at_10_per_μm_eV": 4.44, "direct_absorption_at_589_nm_per_μm": 0, "efficiency_of_an_ideal_solar_cell_0.5_μm_thick_by_direct_absorption_percent": 1.2}, "ground_state": {"method": "r²SCAN+rVV10", "program": "dft", "energy_above_hull_meV_per_atom": 45, "magnetic_order": "antiferromagnetic"}, "notes_on_the_results": {"notes": ["Every transition is moved up by 1.24 eV, which makes the least direct gap 3.34 eV, as in HSE06. The band gap in HSE06 is 3.20 eV, and without phonons nothing is absorbed between the two.", "The transition across r²SCAN+rVV10's least direct gap, at the zone-boundary point k = (0, 1, 0), is forbidden or nearly so: its Kane energy 2|p|²/m is under 0.01 eV. The first transition at that point whose mean Kane energy is 1 eV or more lies 1.75 eV higher.", "The polarisations' onsets lie close together: their spread, from where one reaches 1 per μm to where all do, is 0.02 eV.", "Up to 10 eV, the mean ε₂, smoothed by 0.1 eV, has peaks of 3.8 at 5.1 eV, 4.6 at 6.6 eV and 5.5 at 7.4 eV.", "Spin–orbit coupling, which is left out, narrows the band gap by an estimated 0.63 eV, and may move the onsets by as much. The Abbe number would be lower, with the edge so near to blue light. A solar cell's efficiency could be far from this one."]}, "run_times": {"this_property": ["HSE06 single point with band energies (8 atoms, 3×3×3 k-mesh, bands at 6 k-points, spin-polarised): 51 s on 16 vCPUs (AMD EPYC).", "r²SCAN+rVV10 single point with independent-particle optics, 2 runs (8 atoms, 5×5×5 k-mesh, spin-polarised): 1.9 min (1 k-point for the optics, 43 empty bands) and 7.6 min (82 empty bands, k·p interpolation between the k-points) on 16 vCPUs.", "Together these used 2.8 vCPU-hours."]}}